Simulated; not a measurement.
{"reaction": "SnH3(SiH3) → SnH3 + SiH3", "what": "Loss of SiH3 from trihydrido(silyl)tin as a radical, in the gas", "ligands": {"SiH3": "silyl"}, "about": "Each species is calculated as one uncharged molecule in vacuum, in its lowest form found, whatever its form in a real solid, liquid or vapour. Molecules are chosen to fill series, and some have never been made.", "series": ["Loss of SiH3 from MH3(SiH3) as a radical, in the gas", "Loss of X from SnH3X as a radical, in the gas", "Loss of SiH3 from Sn(SiH3)Z3 as a radical, in the gas"], "method": {"program": "The DFT code, in Gaussian basis sets, with all electrons and scalar relativity (X2C).", "structures": "Shapes, conformers and spins were searched with the learned potential OrbMol-v2. The lowest few of each spin were then relaxed in PBE0-D3(BJ), which also gave the harmonic vibrations. That used x2c-TZVPPall on C and H, and the energies' basis on other atoms.", "energies": "Single points on those structures, each with a search for lower electronic states, in x2c-TZVPPall (quadruple zeta from K on) with added diffuse functions, and with no counterpoise correction. Open shells are unrestricted, and so is a singlet where that lowers it. Each species has the spin that is lowest in ωB97M-V, which is the main method. ωB97M(2) is a double hybrid.", "CCSD(T)": "On restricted Hartree–Fock orbitals, in x2c-TZVPPall, plus MP2's change on going to x2c-QZVPPall with added diffuse functions. Hf to Hg instead have cc-pwCVTZ-PP and cc-pwCVQZ-PP, with core potentials. The valence is correlated, with any shells just under it, and the rest is frozen. It isn't extrapolated to a complete basis.", "thermal_terms": "An ideal gas at 1 bar, of rigid rotors with PBE0-D3(BJ)'s unscaled harmonic vibrations. The entropy of modes under about 100 cm⁻¹ is damped by Grimme's formula. Only one conformer counts, so entropies and free energies of floppy molecules are rough. All the methods share these terms, and the spin–orbit shift.", "charges_and_bond_orders": "Intrinsic charges and spin populations come from the DFT code's own form of intrinsic atomic orbitals, and bond orders are Wiberg–Mayer indices in similar orbitals.", "spin_orbit_coupling": "Its shift is that of self-consistent two-component PBE0, in a triple-zeta basis with spin–orbit core potentials on heavy atoms. A light degenerate radical has its first-order lowering instead, and a free F, Cl or Br atom has its hydride's shift plus that lowering (an atom's from the DFT code's built-in PBE atom)."}, "check_against_measurements": "On 36 measured main-group bond enthalpies (nearly all to H, halogens or alkyls, and none of them to Ga or In), ωB97M-V is off by a mean of 10 kJ/mol (3.1%), and passes the marks that were set beforehand. Its changes between like molecules are 18% off, and 40 of the 40 clear ones have the right sign. The other methods' mean errors are PBE0-D3(BJ) 4.7% on 39, r²SCAN-D4 5.4% on 39, ωB97M(2) 3.3%, CCSD(T) 3.3% on 38. Cases that the two ωB97M functionals were probably fitted to don't count for those.", "check_of_the_search": "Of 139 random reactions that were searched again, with 2.5 times the effort and other random starts, 0 of 263 species and 2 of 32 saddles came out over 4 kJ/mol lower. The largest fall in a barrier was 41 kJ/mol (13%). The reaction enthalpies moved by a mean of 0.1 kJ/mol (0.04%). That leaves out 1 whose repeat hadn't ended.", "products_less_reactants": {"enthalpy_at_298_K_kJ_per_mol": {"ωB97M-V": 279.2, "PBE0-D3(BJ)": 272.7, "r²SCAN-D4": 259.2, "ωB97M(2)": 281.5, "CCSD(T)": 277.7}, "agreement": "The 5 values agree on its sign. They span 22 kJ/mol, or 8% of ωB97M-V's.", "its_parts_kJ_per_mol": {"ωB97M-V electronic energy": 290.2, "spin–orbit shift": -0.2, "PBE0-D3(BJ) zero-point energy": -14.7, "heating to 298 K": 3.9}, "PBE0-D3(BJ)_entropy_at_298_K_J_per_mol_K": 152, "ωB97M-V_Gibbs_energy_at_1_bar_kJ_per_mol": {"298 K": 234, "500 K": 203, "700 K": 173}, "D3(BJ)_dispersion's_part_of_PBE0's_value_kJ_per_mol": 6.0}, "the_broken_bond_in_PBE0-D3(BJ)": {"ligand": "SiH3", "distances_Å": {"Sn–Si": 2.561}, "bond_order": 0.99, "relaxed_force_constant_N_per_m": 139, "ligand's_intrinsic_charge_e": -0.04, "ligand's_Bader_charge_e": -0.04, "electronic_energy_to_part_the_unrelaxed_fragments_kJ_per_mol": 284, "their_relaxation_afterwards_kJ_per_mol": {"the rest": -1, "the ligand": -1}}, "ceilings_on_the_rate": {"method": "A rough ceiling, as no path was searched: the equilibrium constant, times the rate at which the two products would rejoin if every collision of hard spheres 5 Å across did so, and at most kT/h. A barrier to rejoining, a change of spin or the need to line up makes the real rate lower, perhaps by powers of ten. It's the forward rate alone, in the high-pressure limit, so a small molecule at a reactor's pressure can be far slower, and a surface far faster. The rates aren't checked against measurements, and an error of 10 kJ/mol changes one 8-fold at 300 °C. The methods share their entropies, whose error can be tenfold too, and isn't in the spread.", "200 °C": {"log10_of_the_rate_per_s": {"ωB97M-V": -13.0, "PBE0-D3(BJ)": -12.3, "r²SCAN-D4": -10.8, "ωB97M(2)": -13.2, "CCSD(T)": -12.8}, "spread_across_methods_in_powers_of_ten": 2.5, "in_ωB97M-V": {"set_by": "the products' parting", "ΔH_kJ_per_mol": 278, "log10_of_the_prefactor_of_exp(−ΔH/RT)_per_s": 17.7}}, "300 °C": {"log10_of_the_rate_per_s": {"ωB97M-V": -7.7, "PBE0-D3(BJ)": -7.1, "r²SCAN-D4": -5.8, "ωB97M(2)": -7.9, "CCSD(T)": -7.5}, "spread_across_methods_in_powers_of_ten": 2.0, "in_ωB97M-V": {"set_by": "the products' parting", "ΔH_kJ_per_mol": 277, "log10_of_the_prefactor_of_exp(−ΔH/RT)_per_s": 17.6}}, "400 °C": {"log10_of_the_rate_per_s": {"ωB97M-V": -3.9, "PBE0-D3(BJ)": -3.4, "r²SCAN-D4": -2.4, "ωB97M(2)": -4.1, "CCSD(T)": -3.8}, "spread_across_methods_in_powers_of_ten": 1.7, "in_ωB97M-V": {"set_by": "the products' parting", "ΔH_kJ_per_mol": 276, "log10_of_the_prefactor_of_exp(−ΔH/RT)_per_s": 17.5}}}, "species": [{"species": "SnH3(SiH3)", "name": "trihydrido(silyl)tin", "formula": "H6SiSn", "spin": "singlet", "starts_relaxed": {"by the learned potential": 16, "by DFT, until clearly higher": 4}, "in_PBE0-D3(BJ)": {"bonds_to_the_centre": [{"ligand": "H", "count": 3, "distances_Å": {"Sn–H": 1.709}, "bond_order": 0.96, "relaxed_force_constant_N_per_m": 217, "ligand's_intrinsic_charge_e": -0.13}, {"ligand": "SiH3", "count": 1, "distances_Å": {"Sn–Si": 2.561}, "bond_order": 0.99, "relaxed_force_constant_N_per_m": 139, "ligand's_intrinsic_charge_e": -0.04}], "angles_degrees": {"H–Sn–H": [108], "H–Sn–Si": [111]}, "centre's_charge_e": {"intrinsic": 0.43, "Bader": 1.07}, "dipole_moment_D": 0.25, "highest_filled_level_eV": -8.0, "orbital_gap_eV": 7.64, "zero_point_energy_kJ_per_mol": 116.2, "entropy_at_298_K_J_per_mol_K": 306, "strongest_harmonic_infrared_bands_[cm⁻¹,km/mol]": [[666, 337], [730, 85], [862, 206], [1934, 434], [2224, 168]], "atoms_Å": "Sn 0.000 0.000 0.000; H -0.602 1.439 -0.699; H 0.334 0.305 1.649; H 1.468 -0.399 -0.778; Si -1.699 -1.902 -0.242; H -1.157 -3.151 0.353; H -2.964 -1.552 0.454; H -1.995 -2.145 -1.677"}}, {"species": "SnH3", "name": "tin trihydride", "formula": "H3Sn", "spin": "doublet", "⟨S²⟩_in_ωB97M-V": 0.751, "starts_relaxed": {"by the learned potential": 16, "by DFT, until clearly higher": 3}, "in_PBE0-D3(BJ)": {"bonds_to_the_centre": [{"ligand": "H", "count": 3, "distances_Å": {"Sn–H": 1.716}, "bond_order": 0.96, "relaxed_force_constant_N_per_m": 209, "ligand's_intrinsic_charge_e": -0.13}], "angles_degrees": {"H–Sn–H": [110]}, "centre's_charge_e": {"intrinsic": 0.38, "Bader": 1.01}, "centre's_intrinsic_spin_population": 0.93, "dipole_moment_D": 0.27, "highest_filled_level_eV": -6.13, "orbital_gap_eV": 3.09, "zero_point_energy_kJ_per_mol": 46.1, "entropy_at_298_K_J_per_mol_K": 240, "strongest_harmonic_infrared_bands_[cm⁻¹,km/mol]": [[632, 93], [697, 132], [1870, 29], [1907, 440]], "atoms_Å": "Sn 0.000 0.000 0.000; H 1.246 -0.914 -0.747; H 0.474 1.646 0.113; H -0.314 -0.622 1.568"}}, {"species": "SiH3", "name": "silyl radical", "formula": "H3Si", "smiles": "[SiH3]", "spin": "doublet", "⟨S²⟩_in_ωB97M-V": 0.751}], "run_times": ["search over shapes, conformers and spins, with the learned potential OrbMol-v2, 3 runs (4 to 8 atoms): 11 to 26 s each on 4 vCPUs (AMD EPYC).", "PBE0-D3(BJ) relaxations and vibrations, in the DFT code, 3 runs (4 to 8 atoms): 9 to 181 s each on 4 vCPUs (AMD EPYC).", "single points in four functionals, with PBE0's charges and bond orders, in the DFT code, 3 runs (4 to 8 atoms): 11 to 48 s each on 4 vCPUs (AMD EPYC).", "PBE0 single points without and with spin–orbit coupling, in the DFT code, 3 runs (4 to 8 atoms): 4 to 6 s each on 4 vCPUs (AMD EPYC).", "CCSD(T) in a triple-zeta basis, and MP2 in a quadruple-zeta one, in the DFT code (8 atoms): 13 s on 8 vCPUs (AMD EPYC).", "CCSD(T) in a triple-zeta basis, and MP2 in a quadruple-zeta one, in the DFT code, 2 runs (4 atoms): 4 to 10 s each on 4 vCPUs (AMD EPYC).", "PBE0-D3(BJ) single points of the two unrelaxed fragments, in the DFT code (4 atoms): 5 s on 4 vCPUs (AMD EPYC)."]}